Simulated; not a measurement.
{"formula": "ZnSc2O4", "space_group": "Fd-3m", "property": "electronic permittivity and Born charges", "method": {"name": "HSE06 perturbation theory, with the ions held, on the structure from r²SCAN", "program": "dft", "known_error": "In our tests of HSE06 on 19 crystals without moments, the electronic permittivity was typically 2% from the measured one, and at worst 35% too low."}, "notes": ["The indices and the reflectance, at normal incidence, hold well below the gap and above the vibrations, and the polarisability is by Clausius and Mossotti's relation.", "Tensors have x along a and y in the plane of a and b, and a Born tensor is that of the atom at its site's listed position, with a row for each direction of the field.", "The structure's stability wasn't tested in HSE06.", "The remaining notes are on the crystal's structure and ground state.", "The gap in r²SCAN is typically 20 to 30% too narrow, by our tests."], "structure": {"origin_choice": 2, "cell": {"a": 8.727}, "sites": [["Zn", "8a", 0.125, 0.125, 0.125], ["Sc", "16d", 0.5, 0.5, 0.5], ["O", "32e", 0.2587, 0.2587, 0.2587]], "relaxed_in": "r²SCAN", "starting_structure": "a calculated one from the Open Quantum Materials Database"}, "values": {"electronic_permittivity": 3.82, "refractive_index": 1.96, "principal_refractive_indices": [1.955, 1.955, 1.955], "birefringence": 0.0, "reflectance_below_the_gap": 0.104, "electronic_polarisability_Å3_per_formula_unit": 9.61, "electronic_permittivity_tensor": [[3.82, 0, 0], [0, 3.82, 0], [0, 0, 3.82]], "born_charges_e": [{"site": "Zn", "mean": 2.38}, {"site": "Sc", "mean": 3.58, "tensor": [[3.58, 0.42, 0.42], [0.42, 3.58, 0.42], [0.42, 0.42, 3.58]]}, {"site": "O", "mean": -2.39, "tensor": [[-2.39, -0.09, -0.09], [-0.09, -2.39, -0.09], [-0.09, -0.09, -2.39]]}]}, "ground_state": {"method": "r²SCAN", "program": "dft", "energy_above_hull_meV_per_atom": 41, "magnetic_order": "none"}, "run_times": {"this_property": ["HSE06 single point (14 atoms, 16 k-points): 10 s on 16 vCPUs (Intel Xeon).", "HSE06 DFPT permittivity and Born charges with their ground state (14 atoms, 16 k-points, further k-points of its own for the field's response): 33 s on 16 vCPUs (Intel Xeon).", "Together these used 11 vCPU-minutes."]}}